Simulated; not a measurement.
{"formula": "Rb2ReF7", "space_group": "C2/c", "property": "altermagnetism and spin splitting", "method": {"name": "r²SCAN", "program": "dft", "known_error": "Its classing of a given order agreed with a second analysis for all 137 antiferromagnets in our tests, so it is as sure as the calculated order and structure."}, "notes": ["These values belong to the calculated collinear order, which may well not be the real one, and another order would have others.", "The values leave out spin–orbit coupling.", "The remaining notes are on the crystal's structure and ground state.", "With spin–orbit coupling a gap in r²SCAN is usually too narrow, so it needn't be nearer the real one than the gap without.", "The magnetic orders were compared without spin–orbit coupling, which is strong on Re, and can change which is lowest.", "r²SCAN can choose the wrong magnetic order, or give one to a crystal that really has none."], "caution": "The crystal's structure or ground state is in some doubt; see the notes after the results.", "values": {"is_altermagnet": false, "largest_spin_moment_within_a_sphere_μB": 0.98}, "structure": {"cell": {"a": 14.236, "b": 6.374, "c": 10.276, "beta": 134.67}, "sites": [["Rb", "8f", 0.1595, 0.1845, 0.2383], ["Re", "4e", 0, 0.7087, 0.25], ["F", "4e", 0, 0.4036, 0.25], ["F", "8f", 0.0828, 0.0414, 0.9073], ["F", "8f", 0.0937, 0.2976, 0.6753], ["F", "8f", 0.1597, 0.3833, 0.9921]], "relaxed_in": "r²SCAN", "starting_structure": "a calculated one from the Alexandria database"}, "ground_state": {"method": "r²SCAN", "program": "dft", "energy_above_hull_meV_per_atom": 17, "magnetic_order": "antiferromagnetic", "kind_of_order_is_decided_in_this_method": false}, "notes_on_the_results": {"notes": ["In the calculated order, spins are opposed in all of the Re–Re pairs at 5.09 Å and in all at 5.79 Å. The real crystal's pattern can be another.", "It isn't an altermagnet, since an inversion takes one spin's atoms to the other's, which makes the two spins' bands the same at every k-point. None of the orders that were searched is one.", "The remaining notes are on the crystal's structure and ground state.", "The crystal lies 17 meV per atom above another structure of this formula, one built by analogy with a form of Rb₂TaF₇, in space group Pmmn.", "The magnetic order is undecided, since the lowest states are too close to rank with confidence.", "Without a U, the gap in r²SCAN of a compound with moments on an open d shell can be several times too narrow."]}}